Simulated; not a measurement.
{"formula": "Na4PaHf3S8", "space_group": "R-3m", "property": "relaxed structure and formation energy", "method": {"name": "r²SCAN", "program": "dft", "known_error": "On compounds of Pa to Cm in our tests, with or without rVV10, it missed over 50 measured formation enthalpies by 0.07 to 0.08 eV per atom and 147 volumes by 2.2% on average. Its competing phases and elements may have used any of our builds. Put on one zero, their energies agreed within 0.13 meV per atom in nine of ten, but about one magnetic run in fifty ended in another state."}, "notes": ["A learned potential took the relaxation's first steps, and DFT finished it. No distortion of lower symmetry was looked for, except any that an order of spins or orbitals brings, so the crystal may be unstable against one.", "The values with spin–orbit coupling rest on a further run, with no atom moved and the spins started along c. All the others leave it out. With Pa to Cm we haven't tested the coupling's effect on the formation energy against measurement, and it can differ much between functionals and between programs.", "The hull is built from a list of measured and predicted phases of these elements, in the same method. Most of those were relaxed by a learned potential and then loosely by DFT, which in a few left the potential's cell as it was.", "In our tests the cohesive energies of 22 transition metals missed by 0.4 eV per atom on average, and a compound carries its elements' errors in proportion.", "In our tests the cohesive energies of Th to Cm missed by up to 1 eV per atom.", "The states at the Fermi level are averaged over about 0.1 eV.", "A label such as Na1 counts that element's sites, in the structure's order.", "Our list of phases has no other structure of this formula, so none was compared.", "Few compounds of Pa have been made, so a missing competing phase is likelier than usual.", "A partly filled 5f shell has several states in r²SCAN, and a calculation can end in one that is up to 0.1 eV per atom above the lowest, with another gap and another ranking of the magnetic orders. In our tests, r²SCAN's volumes for metals with moments on uranium, plutonium or americium ran from 6% too small to 15% too large.", "Protactinium has no stable isotope, so this crystal is radioactive.", "DFT can miss strong correlation in the 5f bands of protactinium, so the real states at the Fermi level may be quite different.", "r²SCAN can give a metal moments that are too large, or that the real one lacks, and can choose the wrong order."], "caution": "Some of these results are doubtful; see the notes after them.", "structure": {"cell": {"a": 7.403, "c": 20.393}, "sites": [["Na", "3a", 0, 0, 0], ["Na", "9e", 0.5, 0, 0], ["Pa", "3b", 0, 0, 0.5], ["Hf", "9d", 0.5, 0, 0.5], ["S", "6c", 0, 0, 0.2396], ["S", "18h", 0.1595, 0.8405, 0.0903]], "relaxed_in": "r²SCAN", "before_relaxation": {"source": "a calculated one from the Alexandria database", "space_group": "R-3m", "cell": {"a": 7.395, "c": 20.627}, "sites": [["Na", "3a", 0, 0, 0], ["Na", "9e", 0.5, 0, 0], ["Pa", "3b", 0, 0, 0.5], ["Hf", "9d", 0.5, 0, 0.5], ["S", "6c", 0, 0, 0.2393], ["S", "18h", 0.1599, 0.8401, 0.0908]]}}, "values": {"formation_energy_eV_per_atom": -1.674, "energy_above_hull_meV_per_atom": 53, "cohesive_energy_eV_per_atom": 5.01, "band_gap_eV": 0.0, "states_at_fermi_level_per_eV_per_atom": 0.3, "unenhanced_sommerfeld_coefficient_mJ_per_K2_per_mol_of_atoms": 0.7, "density_g_per_cm3": 5.74, "volume_Å3_per_atom": 20.17, "magnetic_order": "antiferromagnetic", "kind_of_order_is_decided_in_this_method": true, "net_moment_μB_per_formula_unit": 0.0, "formation_energy_with_spin_orbit_eV_per_atom": -1.673, "band_gap_with_spin_orbit_eV": 0.0, "states_at_fermi_level_with_spin_orbit_per_eV_per_atom": 0.3, "dimensions_of_bonding": 3, "is_polar": false, "nearest_neighbours_Å": {"Hf–S": 2.6, "Pa–S": 2.72, "Na–S": 2.75}, "neighbours": {"Na1": "6 S at 2.75 Å [NaS₆ octahedron, angles 80 to 100°]", "Na2": "6 S (4 at 2.86 and 2 at 2.87 Å) [NaS₆ octahedron, angles 81 to 99°]", "Pa": "6 S at 2.72 Å [PaS₆ octahedron]", "Hf": "6 S (2 at 2.60 and 4 at 2.61 Å) [HfS₆ octahedron, angles 86 to 94°]", "S1": "3 Hf at 2.60 Å and 3 Na at 2.87 Å", "S2": "2 Hf at 2.61 Å, 1 Pa at 2.72 Å and 3 Na (1 at 2.75 and 2 at 2.86 Å)"}, "shortest_distances_of_other_pairs_Å": {"Na–Na": 3.7, "Pa–Hf": 3.7, "Hf–Hf": 3.7}, "lowest_mixture_of_other_formulas": [{"formula": "Na2HfS3", "space_group": "C2/m", "share_of_atoms": 0.375, "formation_energy_eV_per_atom": -1.72, "structure_is_by_analogy": true}, {"formula": "Na2PaS3", "space_group": "C2/m", "share_of_atoms": 0.375, "formation_energy_eV_per_atom": -1.759, "structure_is_by_analogy": true}, {"formula": "HfS", "space_group": "P-6m2", "share_of_atoms": 0.25, "formation_energy_eV_per_atom": -1.689, "structure_is_from": "the Materials Project"}], "energy_above_that_mixture_meV_per_atom": 53}, "notes_on_the_results": {"notes": ["Through its 6 S, Na1 shares edges with 6 Na and 6 Hf, and corners with 6 Pa. Through its 6 S, Na2 shares edges with 6 Na, 2 Pa and 4 Hf, and corners with 6 Hf. Through its 6 S, Pa shares edges with 6 Na and 6 Hf, and corners with 6 Na. Through its 6 S, Hf shares edges with 6 Na, 2 Pa and 4 Hf, and corners with 6 Na.", "The formation energy is relative to bcc Na, tetragonal Pa, hcp Hf and orthorhombic S₈.", "The moments on protactinium are the spins alone, without the orbital moment, which opposes the spin and is usually as large or larger. The real moments on protactinium, and their order, may be quite different, and in many such metals they vanish."]}, "run_times": {"relaxation_and_ground_state": ["The learned potential PET-MAD, first guess at the structure, which DFT may not use (16 atoms): 9 s on 4 vCPUs (AMD EPYC).", "r²SCAN single point, 3 runs (16 atoms): from 11 s (3×3×3 k-mesh, spin-polarised) to 20 s (4×4×4 k-mesh, spin-polarised, light settings) on 4 vCPUs, summing to 48 s.", "r²SCAN single point, 14 runs (spin-polarised): from 8 s (16 atoms, 162 k-points, light settings) to 90 s (64 atoms, 64 k-points, light settings) on 16 vCPUs, summing to 8.2 min.", "r²SCAN relaxation (16 atoms, 5×5×5 k-mesh, spin-polarised, 5 steps): 24 s on 16 vCPUs (Intel Xeon).", "r²SCAN single point (32 atoms, 100 k-points, spin-polarised, light settings): 77 s on 16 vCPUs (Intel Xeon).", "r²SCAN single point with band energies (32 atoms, 392 k-points, bands at 48 k-points, spin-polarised): 2.1 min on 16 vCPUs (Intel Xeon).", "r²SCAN single point with density of states (32 atoms, 32 k-points, 256-point k-mesh for the density of states, spin-polarised): 37 s on 16 vCPUs (Intel Xeon).", "r²SCAN+SOC single point with density of states (32 atoms, 32 k-points, 256-point k-mesh for the density of states): 2.4 min on 16 vCPUs (Intel Xeon).", "Together these used 4.1 vCPU-hours."]}}